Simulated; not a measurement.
{"formula": "Na2MnF4", "space_group": "Pbam", "property": "effective masses", "method": {"name": "r²SCAN+U without spin–orbit coupling or phonons, as the bare bands' conductivity masses, averaged over each edge's carriers at 300 K", "program": "The DFT code and BoltzTraP2 26.3.1"}, "notes": ["A carrier's mass is the harmonic mean over directions.", "The distance to the next band is the least at one k-point, among the states within 0.1 eV of the edge.", "The moments are held in their order, which a real crystal may have lost at 300 K. Another order, even of nearly the same energy, can halve or double a heavy mass.", "Values are capped at 50 mₑ. A heavier mass is only rough, and the interpolation's noise can make it far too light.", "These masses can depend strongly on the U, and with the same U two codes differed by a quarter in one of our tests. Real carriers in such a crystal may hop as small polarons, which are left out.", "Coordinates of k are in the reciprocal axes of the conventional cell.", "The remaining notes are on the crystal's structure and ground state.", "In our tests on five chlorides and bromides, the gap in r²SCAN with a U was up to 1.5 eV too narrow. We have tested no fluoride, whose gap may be several eV too narrow.", "r²SCAN+U can choose the wrong magnetic order, or give one to a crystal that really has none."], "caution": "Some of these results are doubtful; see the notes after them.", "values": {"electron_mass_mₑ": 0.58, "electron_masses_by_direction_mₑ": {"along c": 0.56, "along a": 0.59, "along b": 0.61}, "electron_density_of_states_mass_mₑ": 0.58, "effective_density_of_conduction_states_at_300_K_per_cm3": 1.1e+19, "conduction_bottom_at": "Γ", "distance_to_the_next_conduction_band_of_its_spin_eV": 1.15, "hole_mass_mₑ": 33, "hole_masses_by_direction_mₑ": {"along c": 12, "along a": "over 50", "along b": "over 50"}, "hole_density_of_states_mass_mₑ": 18, "effective_density_of_valence_states_at_300_K_per_cm3": 2e+21, "valence_top_at": "zone-boundary point k = (0.5, 0, 0.5)", "distance_to_the_next_valence_band_of_its_spin_eV": 0.36}, "structure": {"cell": {"a": 5.616, "b": 9.65, "c": 3.26}, "sites": [["Na", "4g", 0.0675, 0.3185, 0], ["Mn", "2b", 0, 0, 0.5], ["F", "4g", 0.2381, 0.0433, 0], ["F", "4h", 0.142, 0.801, 0.5]], "relaxed_in": "r²SCAN+U (U = 1.7 eV on Mn)", "starting_structure": "a calculated one, made by putting other elements into a structure from the Materials Project or the Crystallography Open Database and relaxing it with the learned potential PET-OMat"}, "ground_state": {"method": "r²SCAN+U", "program": "dft", "energy_above_hull_meV_per_atom": 0, "magnetic_order": "antiferromagnetic", "kind_of_order_is_decided_in_this_method": false}, "notes_on_the_results": {"notes": ["Holes, whose edge lies at the zone-boundary point k = (0.5, 0, 0.5): 12.2 mₑ along c, 120 along a and 7100 along b, with a harmonic mean of 33.2. Their density-of-states mass, with all bands and valleys, is 18.2 mₑ. At the edge's own wavevector, the next band of its spin lies 0.70 eV lower. Among the states within 0.1 eV of the edge, that vertical distance falls to about 0.36 eV.", "The remaining notes are on the crystal's structure and ground state.", "The magnetic order is undecided, since the lowest states are too close to rank with confidence.", "The gap depends on the order: in r²SCAN+U and on the same k-points, another state, with a net moment of 5.0 μB per formula unit, has a gap that is 0.27 eV narrower."], "on_the_method": {"known_error": "We have no test on magnets or on bands as narrow as its holes', whose masses depend strongly on the functional and the U, and whose real carriers often hop as small polarons."}}, "run_times": {"this_property": ["r²SCAN+U single point with band energies, 5 runs (14 atoms, 210 k-points, spin-polarised): from 14 s (bands at 169 k-points) to 23 s (bands at 80 k-points) on 16 vCPUs, summing to 86 s.", "BoltzTraP2, band interpolation and Boltzmann transport (14 atoms, 6 bands, 362 irreducible k-points): 6 s on 4 vCPUs (AMD EPYC).", "Together these used 23 vCPU-minutes."]}}